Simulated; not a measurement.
{"formula": "Li3BaTcN3", "space_group": "R-3", "property": "relaxed structure and formation energy", "method": {"name": "r²SCAN", "program": "dft", "known_error": "On compounds other than oxides and halides in our tests, it missed measured formation enthalpies by 0.06 eV per atom and volumes by 1.6% on average. Its competing phases and elements may have used any of our builds. Put on one zero, their energies agreed within 0.13 meV per atom in nine of ten, but about one magnetic run in fifty ended in another state."}, "notes": ["The hull is built from a list of measured and predicted phases of these elements, in the same method. Most of those were relaxed by a learned potential and then loosely by DFT, which in a few left the potential's cell as it was.", "In our tests the cohesive energies of 22 transition metals missed by 0.4 eV per atom on average, and a compound carries its elements' errors in proportion.", "The density takes Tc's mass number as 98.", "The formation energy is relative to bcc Li, bcc Ba, hcp Tc and N₂ molecules.", "Our list of phases has no other structure of this formula, so none was compared.", "Technetium has no stable isotope, so this crystal is radioactive."], "structure": {"cell": {"a": 5.97, "c": 19.893}, "sites": [["Li", "18f", 0.0258, 0.3915, 0.3676], ["Ba", "6c", 0, 0, 0.163], ["Tc", "6c", 0, 0, 0.4375], ["N", "18f", 0.0045, 0.2956, 0.5959]], "relaxed_in": "r²SCAN", "before_relaxation": {"source": "a guess, made by putting other elements into a structure that a learned potential had relaxed, and scaling its cell", "space_group": "R-3", "cell": {"a": 5.982, "c": 20.306}, "sites": [["Li", "18f", 0.0326, 0.4005, 0.3671], ["Ba", "6c", 0, 0, 0.1583], ["Tc", "6c", 0, 0, 0.4258], ["N", "18f", 0.0055, 0.2894, 0.5959]]}}, "values": {"formation_energy_eV_per_atom": -0.708, "energy_above_hull_meV_per_atom": 0, "cohesive_energy_eV_per_atom": 4.13, "band_gap_eV": 0.82, "gap_is_direct": false, "least_direct_gap_eV": 0.91, "density_g_per_cm3": 4.84, "volume_Å3_per_atom": 12.79, "magnetic_order": "none", "dimensions_of_bonding": 3, "is_polar": false, "nearest_neighbours_Å": {"Tc–N": 1.87, "Li–N": 2.09, "Ba–N": 2.79}, "neighbours": {"Li": "4 N (2 at 2.09, 1 at 2.11 and 1 at 2.25 Å) [LiN₄, with angles of 88 to 124°]", "Ba": "6 N (3 at 2.79 and 3 at 2.91 Å) [BaN₆ octahedron, angles 79 to 106°]", "Tc": "3 N at 1.87 Å and 1 Tc at 2.49 Å [TcN₃, with angles of 108°]", "N": "1 Tc at 1.87 Å, 4 Li (2 at 2.09, 1 at 2.11 and 1 at 2.25 Å) and 2 Ba at 2.79 and 2.91 Å"}, "shortest_distances_of_other_pairs_Å": {"Li–Li": 2.41, "Li–Tc": 2.66, "Li–Ba": 3.22, "Ba–Ba": 3.45, "Ba–Tc": 3.64}, "lowest_mixture_of_other_formulas": [{"formula": "Li6TcN4", "space_group": "P4_2/nmc", "share_of_atoms": 0.688, "formation_energy_eV_per_atom": -0.678, "structure_is_from": "Alexandria"}, {"formula": "Ba3TcN3", "space_group": "P6_3/m", "share_of_atoms": 0.292, "formation_energy_eV_per_atom": -0.793, "structure_is_by_analogy": true}, {"formula": "Tc", "share_of_atoms": 0.021}], "energy_above_that_mixture_meV_per_atom": -11}, "notes_on_the_results": {"notes": ["DFT reaches this structure both by itself and after a learned potential has taken the relaxation's first steps. No distortion of lower symmetry was looked for, except any that an order of spins or orbitals brings, so the crystal may be unstable against one.", "Through its 4 N, Li shares edges with 3 Li, 2 Ba and 1 Tc, and corners with 6 Li (Li–N–Li 92 to 128°), 4 Ba and 2 Tc. Through its 6 N, Ba shares edges with 6 Li and 3 Ba, and corners with 12 Li and 6 Tc. Through its 3 N, Tc shares edges with 3 Li, and corners with 6 Li and 6 Ba.", "No moments survive from a start with parallel spins.", "The band gap is indirect, from a point near k = (0.25, 0.36, 0.88) to the zone-boundary point k = (0.5, 0, 0.5). The least direct gap lies at a point near k = (0.36, 0.27, 0.56). Here k is in the reciprocal axes of the conventional cell.", "At its size, the gap in r²SCAN is typically 20 to 40% too narrow, by our tests, and can be under half the real one."]}, "run_times": {"relaxation_and_ground_state": ["The learned potential PET-MAD, first guess at the structure, which DFT may not use (16 atoms): 14 s on 4 vCPUs (AMD EPYC).", "r²SCAN single point, 4 runs (16 atoms): from 18 s to 29 s (both of those: 4×4×4 k-mesh, spin-polarised) on 4 vCPUs (Intel Xeon), summing to 89 s.", "r²SCAN relaxation, 2 runs (16 atoms): 9 s (100 k-points, 6 steps) and 9 s (81 k-points, 7 steps) on 16 vCPUs (Intel Xeon).", "r²SCAN single point with band energies, 3 runs (16 atoms, 128 k-points): from 5 s (bands at 38 k-points) to 26 s (bands at 138 k-points) on 16 vCPUs (Intel Xeon), summing to 40 s.", "Together these used 22 vCPU-minutes."]}}